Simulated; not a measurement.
{"formula": "Na2ZrOsO6", "space_group": "Fm-3m", "property": "Mössbauer parameters", "of": {"nucleus": "189Os"}, "method": {"name": "r²SCAN", "program": "dft", "known_error": "These runs use the DFT code's usual PAW data, as the ground state did."}, "notes": ["The parameters are for atoms at rest. Velocities are for the γ ray of 36.2 keV. The coupling is eQVzz, for the ground level's tabulated quadrupole moment Q of +860 mb (Stone, IAEA, INDC(NDS)-0833, 2021).", "The hyperfine field rests on the calculated magnetic order, leaves out its orbital and dipolar parts, which can be as large, and isn't given as a value. It has hardly been tested at this nucleus, and may be several times off.", "The isomer shift is against a source of ¹⁸⁹Ir, from the density at the nucleus by a straight line that is fitted to the measured shifts of 5 sites. So few sites, none of them in an alloy, make the known error itself unsure, and three of them are complex ions, which we calculated in salts of our own choice. We haven't compared this nucleus's calculated couplings with measured ones.", "Spin–orbit coupling is left out, which can move the gradients at and beside Os. In our tests it moved some heavy elements' by next to nothing, and Bi's in Bi₂Se₃ by over half.", "The gradients are those of the magnetic state, whose order, uneven filling of the orbitals or slight distortion can give a site a gradient or an asymmetry that the structure's symmetry forbids.", "The gradient at Os depends on how its open d shell is filled, which spin–orbit coupling, left out here, can change. In our tests on four salts of Fe with nearly degenerate d orbitals, the splittings were mostly 1.6 to 3 times too large.", "The remaining notes are on the crystal's structure and ground state.", "Without a U, r²SCAN can turn an insulating oxide or halide with moments into a metal.", "The magnetic orders were compared without spin–orbit coupling, which is strong on Os, and can change which is lowest.", "r²SCAN can give a metal moments that are too large, or that the real one lacks, and can choose the wrong order."], "caution": "Some of these results are doubtful; see the notes after them.", "structure": {"cell": {"a": 7.919}, "sites": [["Na", "8c", 0.25, 0.25, 0.25], ["Zr", "4a", 0, 0, 0], ["Os", "4b", 0.5, 0.5, 0.5], ["O", "24e", 0.2607, 0, 0]], "relaxed_in": "r²SCAN", "starting_structure": "a calculated one from the Open Quantum Materials Database"}, "values": {"sites": {"Os": {"isomer_shift_mm_per_s": -1.07, "quadrupole_coupling_mm_per_s": -0.72, "contact_hyperfine_field_T": null}}}, "ground_state": {"method": "r²SCAN", "program": "dft", "energy_above_hull_meV_per_atom": 36, "magnetic_order": "antiferromagnetic"}, "notes_on_the_results": {"notes": ["At Os, a coarser mesh of k-points changes the quadrupole coupling by 0.25 mm/s.", "So its gradient, in 10²¹ V/m², isn't given as a value: Vzz = −1.02 along ⟨111⟩ and η = 0.", "At Os the calculation gives a contact hyperfine field of size 66.5 T.", "By Löwdin's projections in the DFT code, Os's d orbitals hold 5.58 electrons, and dxy + dx²−y² − (dxz + dyz)/2 − dz² is −0.01, with z along the axis of Vzz. These counts move charge from anions to cations, so they compare only between sites with like neighbours, and to about 0.03 electron. A positive imbalance makes Vzz more positive, but uneven p orbitals, which aren't counted, often outweigh it.", "The structure's symmetry would allow no gradient at Os, but the magnetic order, or a distortion too slight to be shown, breaks that symmetry."]}, "run_times": {"this_property": ["r²SCAN single point with electric field gradients (20 atoms, 864 k-points, spin-polarised): 91 s on 16 vCPUs (Intel Xeon).", "r²SCAN single point with electric field gradients on a coarser k-mesh as a check (20 atoms, 392 k-points, spin-polarised): 96 s on 4 vCPUs (Intel Xeon).", "r²SCAN single point (20 atoms, 512 k-points, spin-polarised): 31 s on 16 vCPUs (AMD EPYC).", "Together these used 39 vCPU-minutes."]}}